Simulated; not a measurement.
{"formula": "Li4Ta3NbO12", "space_group": "R3", "property": "doping limits", "method": {"name": "r²SCAN supercells of the charged native defects, at one k-point, corrected for their size, and set against HSE06's band edges", "program": "VASP 6.6.1, with our DFT code for the band edges and the permittivity, and pydefect 0.10.1 for the correction", "known_error": "Where two crystals' limits differed by 0.75 eV or more, the one with the lower value had reached the higher measured carrier density in 26 of 26 p-type pairs, mostly against three oxides, and 36 of 47 n-type ones, and in wide gaps the limits can be too hopeful by 0.7 eV or more."}, "notes": ["A limit is the Fermi level at which the first of these native defects costs nothing, and says nothing of whether a dopant dissolves or is shallow.", "The remaining notes are on the crystal's structure and ground state.", "In a wide-gap oxide of Ti, V, Nb, Ta, Mo or W, the gap in r²SCAN is typically 0 to 15% below the measured edge of absorption, by our tests."], "caution": "Some of these results are doubtful; see the notes after them.", "values": {"host_band_gap_eV": 5.18, "p_type_limit_above_valence_band_eV": 2.18, "n_type_limit_below_conduction_band_eV": 0.64, "growth_for_these_limits": "the best for each doping", "are_only_lower_bounds": true}, "structure": {"cell": {"a": 5.136, "c": 27.638}, "sites": [["Li", "3a", 0, 0, 0], ["Li", "3a", 0, 0, 0.2489], ["Li", "3a", 0, 0, 0.4987], ["Li", "3a", 0, 0, 0.7482], ["Ta", "3a", 0, 0, 0.1405], ["Ta", "3a", 0, 0, 0.3905], ["Ta", "3a", 0, 0, 0.8904], ["Nb", "3a", 0, 0, 0.6402], ["O", "9b", 0.0459, 0.7025, 0.3567], ["O", "9b", 0.0469, 0.3439, 0.1067], ["O", "9b", 0.0469, 0.3436, 0.6066], ["O", "9b", 0.0471, 0.703, 0.8567]], "relaxed_in": "r²SCAN", "starting_structure": "an ordered model of a disordered alloy, made by putting other elements into a structure from the Materials Project or the Crystallography Open Database and relaxing it with the learned potential PET-OMat"}, "ground_state": {"method": "r²SCAN", "program": "our DFT code", "energy_above_hull_meV_per_atom": 1, "magnetic_order": "none"}, "notes_on_the_results": {"notes": ["The limits are from vacancies of Li, Ta, Nb and O; interstitial Li, Ta, Nb and O; the antisites O on Li, O on Ta, O on Nb, Li on O, Ta on O, Ta on Li, Nb on O, Nb on Li, Li on Ta and Li on Nb. Of the sites of Li and O, only three each were calculated. Net charges are in brackets, with any spin. With its electrons paired, each is taken at its usual charges, or, if it has none, at growing charges of both signs, up to one that is too great for it, and beyond 4 only as far as its ions' full charges lead. Unpaired electrons are tried where one of those states has a level for them. A listed state needn't be the defect's stable one anywhere in the gap, and at a high charge may include carriers that the host traps beside it. The supercell has 80 atoms, and its images lie 10.3 Å apart. There, at one mean-value k-point, away from Γ, VASP relaxed 202 defect structures with PBEsol, and then, with r²SCAN, each defect's best at each charge that it held. A relaxation stops, often at its first step in the second functional, once it is predicted to gain under 4 meV more in the first or 8 meV in the second, and that gain is counted. One that runs out of steps may have up to 50 meV left. The size correction (after Kumagai and Oba) uses a static permittivity of 32 to 41 by axis.", "Aligned by the mean electrostatic potential, HSE06's valence-band top lies 0.73 eV below r²SCAN's, and its conduction-band bottom 0.34 eV above r²SCAN's, whose gap is 4.12 eV with the supercell's settings. These values leave out spin–orbit coupling, which narrows the ground state's gap by 0.08 eV. HSE06 can make a gap this wide too narrow, and both limits too hopeful. In our tests the limits were up to 0.7 eV too hopeful in main-group oxides and nitrides, and the gaps fell shortest in salts, while those of titanates and a tantalate were about right. The chemical potentials are bounded by the crystal's competing phases, calculated in our DFT code with r²SCAN at 0 K, and by O₂ at 1000 K and 1 bar, with free energies from CODATA and the NIST-JANAF tables. Any lower form of its own formula is ignored. These energies put the crystal 1 meV per atom above its competing phases of other formulas, which is within the functional's error, so it is taken as level with them, which narrows the chemical potentials' range or fixes them.", "p-type limit: 2.18 eV, counted from the valence-band top into the gap. With the Fermi level there, Ta on Li (4+) costs nothing. This is with chemical potentials, counted from the elements at 0 K, of −2.97 eV for Li, −8.46 eV for Ta, −7.71 eV for Nb and −1.10 eV for O, in equilibrium with O₂ gas at 1000 K and 1 bar, solid LiNbO₃ from the Materials Project, solid LiTaO₃ from the Materials Project and solid Li₃NbO₄ from the Materials Project.", "In that growth, with the Fermi level at the valence-band top, the formation energies, in the order in which the donors would pin it, are −8.73 eV for Ta on Li (4+), −8.26 eV for Nb on Li (4+), −10.05 eV for interstitial Ta (5+), −1.93 eV for interstitial Li (+), −9.60 eV for interstitial Nb (5+), −4.86 eV for Li on O (3+), −11.22 eV for Ta on O (7+), −11.10 eV for Nb on O (7+), −4.47 eV for Nb on Li (3+, spin 1/2), −2.97 eV for the O vacancy (2+), −5.90 eV for interstitial Nb (4+, spin 1/2), −7.86 eV for Nb on O (6+, spin 1/2), −7.79 eV for Ta on O (6+, spin 1/2), −4.33 eV for Nb on O (5+), −4.30 eV for Ta on O (5+), −0.74 eV for Li on O (2+, spin 1/2), −0.92 eV for Nb on O (4+, spin 1/2), −0.67 eV for Ta on O (4+, spin 1/2), 0.58 eV for O on Li (3+), 1.23 eV for O on Li (2+, spin 1/2), 2.61 eV for Nb on O (3+), 3.02 eV for Ta on O (3+), 4.92 eV for O on Nb (4+, spin 3/2), 5.55 eV for O on Nb (3+, spin 2), 6.05 eV for O on Ta (3+, spin 1), 2.70 eV for O on Li (+), 6.37 eV for O on Nb (2+, spin 1/2), 6.59 eV for Nb on O (2+, spin 1/2), 7.25 eV for Ta on O (2+, spin 1/2), 3.63 eV for Li on O (+), 7.36 eV for O on Ta (2+, spin 3/2), 7.63 eV for O on Nb (+, spin 1), 8.03 eV for O on Ta (+, spin 2), 10.93 eV for Nb on O (+, spin 1) and 11.67 eV for Ta on O (+). Ta on Li (4+) has 6 O at 1.93 to 2.09 Å, where Li had 6 O at 2.03 to 2.29 Å.", "n-type limit: 0.64 eV, counted from the conduction-band bottom into the gap. With the Fermi level there, the Li vacancy (−) and Li on Nb (4−) cost nothing. This is with chemical potentials, counted from the elements at 0 K, of −1.85 eV for Li, −2.22 eV for Ta, −1.48 eV for Nb and −3.55 eV for O, in equilibrium with solid LiNbO₃ from the Materials Project, solid LiTaO₃ from the Materials Project and solid LiNbO₂ from the Materials Project.", "In that growth, with the Fermi level at the conduction-band bottom, the formation energies, in the order in which the acceptors would pin it, are −0.64 eV for the Li vacancy (−), −2.58 eV for Li on Nb (4−), −2.30 eV for Li on Ta (4−), −1.92 eV for the Nb vacancy (5−), −1.45 eV for the Ta vacancy (5−), 0.17 eV for O on Li (3−), 0.48 eV for interstitial O (2−), 1.93 eV for the Ta vacancy (4−, spin 1/2), 3.13 eV for O on Nb (5−), 3.22 eV for O on Ta (5−), 2.69 eV for O on Li (2−, spin 1/2), 5.56 eV for O on Nb (4−, spin 1/2), 5.66 eV for O on Ta (4−, spin 1/2), 8.29 eV for O on Nb (3−), 8.46 eV for O on Ta (3−), 3.31 eV for interstitial O (−, spin 1/2), 4.69 eV for O on Li (−), 10.66 eV for O on Nb (2−, spin 1/2), 10.79 eV for O on Ta (2−, spin 1/2), 5.62 eV for Nb on O (−), 6.65 eV for Ta on O (−), 14.17 eV for O on Nb (−) and 14.33 eV for O on Ta (−). For O on Ta (7−) there is only a rough estimate from PBEsol, by which it would pin the Fermi level later. Around the Li vacancy (−), its 6 nearest O (at first 2.04 to 2.26 Å away) move about 0.1 Å outwards.", "O on Ta (4+) is left out, since it doesn't hold that charge here, and takes electrons from the valence band or from distant atoms. The Li vacancy (2−), O on Nb (7−), O on Nb (6−), Li on O (−), Ta on O (3−), Ta on O (2−), Nb on O (3−) and Nb on O (2−) are left out, since each doesn't hold that charge here, and gives electrons to the conduction band or to distant atoms. Whether a defect holds a charge was tested only in PBEsol or r²SCAN, so a state that is left out might be held with the Fermi level between r²SCAN's band edge and HSE06's. Nb on Ta wasn't calculated, being neutral at the ions' usual charges. But such an added ion may take another charge, so a limit may be too hopeful.", "A self-trapped electron in the perfect crystal, which isn't counted here, costs nothing with the Fermi level 0.65 eV below the conduction-band bottom, so by this method it pins the Fermi level there first."]}, "run_times": {"this_property": ["Our DFT code, r²SCAN single point (20 atoms, 49 k-points): 9 s on 4 vCPUs (AMD EPYC).", "Our DFT code, HSE06 single point with band energies (20 atoms, 32 k-points, bands at 4 k-points): 54 s on 16 vCPUs (AMD EPYC).", "Our DFT code, r²SCAN single point with band energies (20 atoms, 108 k-points, bands at 4 k-points): 15 s on 4 vCPUs (AMD EPYC).", "Our DFT code, r²SCAN DFPT Γ-point phonons, permittivity and Born charges with their ground state (20 atoms, 49 k-points, 49-point k-mesh for the density and further k-points of its own for the field's response): 32 s on 16 vCPUs (AMD EPYC).", "pydefect, finite-size charge corrections, 273 runs: 2 to 3 s each on 4 vCPUs, summing to 9.8 min.", "Its runs, timed or not, include those on the perfect crystal, and any on an element, but not those behind its hull of competing phases."]}}